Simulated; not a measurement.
{"series": "the passivants of one O vacancy (at O65, a vacancy of O) in a stack of amorphous Al₂O₃ on β-Ga₂O₃(-201), by the passivant", "what_changes": "the passivant", "about": "These values are gathered from the members' own records, and the series may have further members that aren't given here. A pair of members is compared in the methods that have both. The methods disagree on it if two put it in opposite orders, each by more than any stated margin, and it's otherwise too close to tell if one is within that margin. Signs are counted likewise. A percentage is null where the mean size is within the margin. Agreement between methods doesn't show that they're right.", "quantities": [{"quantity": "the binding energy against the free atoms or radicals, in eV, with the Fermi level at mid-gap in β-Ga₂O₃", "methods_and_checks": ["Plane-wave PAW DFT, with waves that fade out about a cutoff of 510 eV and end at 561, the one k-point (¼, ¼, ¼) and 0.01 eV of Gaussian smearing. The meta-GGA r²SCAN and the screened hybrid HSE06 each relaxed all the atoms, at a fixed lattice. The learned potential PET-MAD proposed the forms. Each defect is in its lowest held charge, and a group such as OH is whole unless a note says otherwise. A layer's band edges are calculated apart, in the same functional on a k-mesh, and lined up by the potential at its inner atoms. They are the bulk material's, and lack a thin layer's confinement, though a monolayer's are those of the lone sheet. A crystal's have r²SCAN's shift from spin–orbit coupling, which nothing else has, and a glass's lie in the tails of its bands. Against 10 measured activation energies of H₂'s reaction with dangling bonds and of the H's loss, with zero-point terms, HSE06 was 0.35 eV off on average (16% of their size). That missed our marks, but beat predicting no change between like cases. The others' mean misses were: HISS 0.36 eV (17%), r²SCAN 0.39 eV (18%). At the Si and Ge of a channel, its barriers counted from H₂ in the gas were on average 0.33 eV too low (21%), and its energies to free an H atom 0.48 eV too high (18%). Some of the measured barriers count from H₂ dissolved in the oxide, which could move that first error by 0.1 eV (6%) either way. Those are all in Si, SiGe, SiC or SiO₂, and no other material's, passivant's or step's energy was checked. r²SCAN's anharmonic X–H stretches were on average 2.6% from 12 measured ones, some of them on free surfaces. That failed our check, as it did no better between like cases than predicting no change. Against 10 measured levels of dangling bonds at Si and SiC under SiO₂, HSE06 was 0.58 eV off on average (28% of the gap). That failed our check, as it did no better between like cases than predicting no change. On Si its +1/0 levels were on average 0.31 eV too low (28%), and its 0/−1 levels 0.13 eV too high (12%). On SiC those of a C adatom over a second-layer C, which may not be the measured centre, were 2.01 eV too high (62%). Against 46 measured levels of main-group defects in bulk crystals, placed in the middle of such stacks' channels, HSE06 gave a value for 43, and was 0.13 eV off on average (7% of the gap). That missed our marks, but beat predicting no change between like cases. Against 24 measured levels of transition metals placed likewise, HSE06 was 0.18 eV off on average (13% of the gap). That passed our check. Against 9 measured levels in insulators, which are less surely assigned, HSE06 gave a value for 7, and was 0.54 eV off on average (8% of the insulator's calculated gap), mostly too low. That missed our marks, but beat predicting no change between like cases. Against 36 measured valence offsets at insulators, HSE06 was 0.73 eV off on average (36% of their size), mostly too low. That missed our marks, but beat predicting no change between like cases. HSE06's isotropic hyperfine couplings were a median of 22% from 9 measured ones. That missed our marks, but beat predicting no change between like cases. For amorphous Al₂O₃ on β-Ga₂O₃(-201), the HSE06 barrier for holes from β-Ga₂O₃ into amorphous Al₂O₃, as a mean over its interfaces, is 0.77 eV (14% of the latter layer's calculated gap) under the median of 3 laboratories' measurements, which span 0.8 eV. On amorphous Al₂O₃ on β-Ga₂O₃(-201): The Al₂O₃ has partly ordered, following the crystal, with its O in five planes, so it is no true glass, though its band edges are taken as the glass's."], "members": [{"member": "2 H", "note": "At mid-gap HSE06 has the charge +2 when bare, and +4 with the passivant. In HSE06's charge +4 the passivant has left the vacancy's neighbours, and bonds only to O105 and O92. That charge's energies and levels are those of the open vacancy with the passivant beside it. In HSE06's charge +3 the passivant has left the vacancy's neighbours, and bonds only to O105 and O92. That charge's energies and levels are those of the open vacancy with the passivant beside it.", "HSE06": 5.4, "HISS": 5.47, "r²SCAN": 5.09}, {"member": "F", "note": "At mid-gap HSE06 has the charge +2 when bare, and +1 with the passivant.", "HSE06": 4.78, "HISS": 4.92, "r²SCAN": 5.47}, {"member": "H", "note": "At mid-gap HSE06 has the charge +2 when bare, and +3 with the passivant. In HSE06's charge +3 the passivant has left the vacancy's neighbours, and bonds only to O105. That charge's energies and levels are those of the open vacancy with the passivant beside it. In HSE06's charge +2 the passivant has left the vacancy's neighbours, and bonds only to O76. That charge's energies and levels are those of the open vacancy with the passivant beside it.", "HSE06": 2.82, "HISS": 2.88, "r²SCAN": 2.6}], "agreement": {"margin": 0.05, "all methods": {"on_each_member's_sign": {"agree": 3, "disagree": 0}, "on_each_pair's_order": {"agree": 2, "disagree": 1}}, "HISS against HSE06": {"on_each_member's_sign": {"agree": 3, "disagree": 0}, "on_each_pair's_order": {"agree": 3, "disagree": 0}, "mean_difference": 0.09, "mean_absolute_difference_as_percent_of_the_mean_size": 2.1, "mean_absolute_difference_in_changes_between_members_as_percent_of_their_mean_size": 3.1}, "r²SCAN against HSE06": {"on_each_member's_sign": {"agree": 3, "disagree": 0}, "on_each_pair's_order": {"agree": 2, "disagree": 1}, "mean_difference": 0.0533, "mean_absolute_difference_as_percent_of_the_mean_size": 9.4, "mean_absolute_difference_in_changes_between_members_as_percent_of_their_mean_size": 38.8}}}, {"quantity": "the energy that passivation takes up, in eV, with atoms exchanged with their elements and the Fermi level at mid-gap in β-Ga₂O₃"}, {"quantity": "the level +3/+2 with the passivant, in eV over the valence edge of β-Ga₂O₃", "methods_and_checks": ["Plane-wave PAW DFT, with waves that fade out about a cutoff of 510 eV and end at 561, the one k-point (¼, ¼, ¼) and 0.01 eV of Gaussian smearing. The meta-GGA r²SCAN and the screened hybrid HSE06 each relaxed all the atoms, at a fixed lattice. The learned potential PET-MAD proposed the forms. Each defect is in its lowest held charge, and a group such as OH is whole unless a note says otherwise. A layer's band edges are calculated apart, in the same functional on a k-mesh, and lined up by the potential at its inner atoms. They are the bulk material's, and lack a thin layer's confinement, though a monolayer's are those of the lone sheet. A crystal's have r²SCAN's shift from spin–orbit coupling, which nothing else has, and a glass's lie in the tails of its bands. Against 10 measured activation energies of H₂'s reaction with dangling bonds and of the H's loss, with zero-point terms, HSE06 was 0.35 eV off on average (16% of their size). That missed our marks, but beat predicting no change between like cases. The others' mean misses were: HISS 0.36 eV (17%), r²SCAN 0.39 eV (18%). At the Si and Ge of a channel, its barriers counted from H₂ in the gas were on average 0.33 eV too low (21%), and its energies to free an H atom 0.48 eV too high (18%). Some of the measured barriers count from H₂ dissolved in the oxide, which could move that first error by 0.1 eV (6%) either way. Those are all in Si, SiGe, SiC or SiO₂, and no other material's, passivant's or step's energy was checked. r²SCAN's anharmonic X–H stretches were on average 2.6% from 12 measured ones, some of them on free surfaces. That failed our check, as it did no better between like cases than predicting no change. Against 10 measured levels of dangling bonds at Si and SiC under SiO₂, HSE06 was 0.58 eV off on average (28% of the gap). That failed our check, as it did no better between like cases than predicting no change. On Si its +1/0 levels were on average 0.31 eV too low (28%), and its 0/−1 levels 0.13 eV too high (12%). On SiC those of a C adatom over a second-layer C, which may not be the measured centre, were 2.01 eV too high (62%). Against 46 measured levels of main-group defects in bulk crystals, placed in the middle of such stacks' channels, HSE06 gave a value for 43, and was 0.13 eV off on average (7% of the gap). That missed our marks, but beat predicting no change between like cases. Against 24 measured levels of transition metals placed likewise, HSE06 was 0.18 eV off on average (13% of the gap). That passed our check. Against 9 measured levels in insulators, which are less surely assigned, HSE06 gave a value for 7, and was 0.54 eV off on average (8% of the insulator's calculated gap), mostly too low. That missed our marks, but beat predicting no change between like cases. Against 36 measured valence offsets at insulators, HSE06 was 0.73 eV off on average (36% of their size), mostly too low. That missed our marks, but beat predicting no change between like cases. HSE06's isotropic hyperfine couplings were a median of 22% from 9 measured ones. That missed our marks, but beat predicting no change between like cases. For amorphous Al₂O₃ on β-Ga₂O₃(-201), the HSE06 barrier for holes from β-Ga₂O₃ into amorphous Al₂O₃, as a mean over its interfaces, is 0.77 eV (14% of the latter layer's calculated gap) under the median of 3 laboratories' measurements, which span 0.8 eV. On amorphous Al₂O₃ on β-Ga₂O₃(-201): The Al₂O₃ has partly ordered, following the crystal, with its O in five planes, so it is no true glass, though its band edges are taken as the glass's."], "members": [{"member": "2 H", "note": "In HSE06 these two charges are never the lowest together. In HSE06's charge +4 the passivant has left the vacancy's neighbours, and bonds only to O105 and O92. That charge's energies and levels are those of the open vacancy with the passivant beside it. In HSE06's charge +3 the passivant has left the vacancy's neighbours, and bonds only to O105 and O92. That charge's energies and levels are those of the open vacancy with the passivant beside it.", "HSE06": 1.21, "HISS": 1.57, "TASK": -0.25, "r²SCAN": 0.29}, {"member": "H", "note": "In HSE06 these two charges are never the lowest together. In HSE06's charge +3 the passivant has left the vacancy's neighbours, and bonds only to O105. That charge's energies and levels are those of the open vacancy with the passivant beside it. In HSE06's charge +2 the passivant has left the vacancy's neighbours, and bonds only to O76. That charge's energies and levels are those of the open vacancy with the passivant beside it.", "HSE06": 3.63, "HISS": 4.33, "TASK": 2.88, "r²SCAN": 2.67}], "agreement": {"margin": 0.05, "HISS against HSE06": {"on_each_member's_sign": {"agree": 2, "disagree": 0}, "on_each_pair's_order": {"agree": 1, "disagree": 0}, "mean_difference": 0.53, "mean_absolute_difference_as_percent_of_the_mean_size": 21.9, "mean_absolute_difference_in_changes_between_members_as_percent_of_their_mean_size": 14.0}, "TASK against HSE06": {"on_each_member's_sign": {"agree": 1, "disagree": 1}, "on_each_pair's_order": {"agree": 1, "disagree": 0}, "mean_difference": -1.1, "mean_absolute_difference_as_percent_of_the_mean_size": 45.7, "mean_absolute_difference_in_changes_between_members_as_percent_of_their_mean_size": 29.3}, "r²SCAN against HSE06": {"on_each_member's_sign": {"agree": 2, "disagree": 0}, "on_each_pair's_order": {"agree": 1, "disagree": 0}, "mean_difference": -0.94, "mean_absolute_difference_as_percent_of_the_mean_size": 38.8, "mean_absolute_difference_in_changes_between_members_as_percent_of_their_mean_size": 1.7}}}]}